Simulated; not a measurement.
{"material": "Al on BeTe(110)", "family": "semiconductors under one contact", "design": {"semiconductor": "BeTe", "face": "(110)", "contact": "Al"}, "name": "Al on BeTe(110)", "semiconductor": "BeTe", "semiconductor_face": "(110)", "contact": "Al", "contact_structure": "fcc", "contact_space_group": "Fm-3m", "spin": "none, so any magnetic order is left out", "terminating_element": null, "segregated_element": null, "method": "Periodic cells of alternating semiconductor and contact, each with two interfaces and its own orientation of the contact, which takes the strain. The learned potential PET-MAD chose each cell's endings and arrangement. Our DFT code then relaxed all but the semiconductor's middle in r²SCAN (PAW, 480 eV). A barrier joins r²SCAN's Fermi level to the bulk's HSE06 band edges through the electrostatic potential in that middle, with spin–orbit coupling in the valence edge. It and the interface energy are means of the cell's two interfaces. The interface energy is against the bulk semiconductor and the strained contact, whose strain energy is the learned potential's, at the chemical potentials given, and against the pure element for any added atoms. A relaxation has settled once its forces are under 0.12 eV/Å and the next step promises under 0.03 eV, or once they are under 0.35 eV/Å and two steps have gained under 0.03 eV.", "check_against_measurements": {"summary": "The calculated electron barriers were compared with 84 published values, for cleanly laid metals and a few silicides on 16 semiconductors, and their difference between two semiconductors under one contact was 0.42 eV off (root mean square), or 0.38 eV without two partly finished cases. Diamond, SiC, GaN and ZnO were then set aside, as their barriers had been 0.6 to 1.2 eV off in separate checks of changing the contact, and on the other eleven it was 0.30 eV off, against 0.58 eV for predicting none, with barriers that were 0.16 eV too low on average, and nearly 0.4 eV on ZnS, ZnTe and CdTe. The difference between two contacts on one III–V crystal was worse than predicting none, and so was that between two nitrides or other such compounds on Si or Ge. On Ge, counting a later comparison, six of the seven contacts that were calculated under 0.35 eV measure 0.49 to 0.60. The ordered alloys, InAs, GaSb, AlSb, AlP, BP, BAs, BeTe, CdSe, the polar faces of CdS, compound contacts on any of these but Si and Ge, hole barriers, interface energies and the effect of changing the face are unchecked.", "properties": {"electron barrier": {"bar": "missed, with an error in a change of 0.42 eV, against a bar of 0.40 and 1.50 for predicting no change, once two partly finished cases are counted", "least_change_taken_as_resolved": "0.45 eV"}}, "failed": {"a barrier's change between two contacts on one III–V crystal": "an error in a change of 0.22 eV, against a bar of 0.40 and 0.17 for predicting no change", "a barrier's change between two nitrides or other such compounds on Si or Ge": "an error in a change of 0.36 eV, against a bar of 0.40 and 0.26 for predicting no change"}}, "notes": ["every interface is clean and at 0 K; the search lets the outer 3 to 4 Å of each crystal mix, which for a reactive metal can take up most or all of the contact, as that may be only 11 Å thick", "the search is short and can miss the lowest arrangement, and the barriers have no image lowering or band bending", "the k-mesh is shifted to leave out the zone's centre, so states at a band's very edge aren't sampled; a negative barrier means that the Fermi level lies in the band, and its size is rough", "VASP supplied the band edges' small steps from the k-mesh to the true extrema, and the spin–orbit shift"], "caution": "Some of these results are doubtful; see the notes after them.", "electron_barrier_eV": 1.22, "hole_barrier_eV": 1.19, "hse06_band_gap_eV": 2.41, "interface_energy_J_per_m2": 0.7, "values_are": "means over the cells", "cells_without_a_result": 0, "barrier_standard_error_eV": 0.1, "barrier_standard_error_is": "from the difference between a cell's two interfaces", "chemical_potentials_against_the_elements_eV": {"Be": -0.47, "Te": -0.47, "Al": 0.0}, "cells": [{"contact_face": "(110)", "contact_strains_percent": [0.2, 0.2], "area_angstrom2": 45.3, "formula": "Al32Be24Te28", "electron_barrier_eV": 1.21, "hole_barrier_eV": 1.2, "interface_energy_J_per_m2": 0.69, "k_mesh": [4, 4, 1], "largest_force_eV_per_angstrom": 0.066, "relaxation_settled": true, "thickest_mixed_layer_angstrom": 0.0, "contact_atoms": 32, "contact_atoms_over_3.6_angstrom_from_the_semiconductors": 24, "structure_from_the_learned_potential": {"lattice_angstrom": [[4.002, 5.66, 0.0], [-4.002, 5.66, 0.0], [1.96, 0.014, 40.0]], "species": ["Al", "Al", "Al", "Al", "Al", "Al", "Al", "Al", "Al", "Al", "Te", "Te", "Be", "Be", "Te", "Te", "Te", "Te", "Be", "Be", "Be", "Be", "Te", "Te", "Te", "Te", "Be", "Be", "Te", "Te", "Be", "Be", "Te", "Te", "Be", "Be", "Te", "Te", "Be", "Be", "Te", "Te", "Be", "Be", "Te", "Te", "Be", "Be", "Te", "Te", "Be", "Be", "Te", "Te", "Be", "Be", "Be", "Be", "Te", "Te", "Te", "Te", "Al", "Al", "Al", "Al", "Al", "Al", "Al", "Al", "Al", "Al", "Al", "Al", "Al", "Al", "Al", "Al", "Al", "Al", "Al", "Al", "Al", "Al"], "cartesian_positions_angstrom": [[1.992, 6.052, -18.126], [-2.011, 6.052, -18.126], [-2.01, 3.252, -18.128], [1.992, 3.252, -18.128], [-0.012, 1.818, -16.881], [-0.012, 7.478, -16.881], [-0.006, 4.598, -16.732], [-0.006, 10.259, -16.732], [0.009, 5.554, -14.326], [0.009, 11.214, -14.326], [-1.993, 7.319, -14.165], [2.01, 7.319, -14.165], [-1.995, 8.46, -11.997], [2.007, 8.46, -11.997], [0.006, 9.872, -11.971], [0.007, 4.21, -11.972], [-1.996, 7.061, -10.012], [2.006, 7.062, -10.013], [0.004, 11.326, -9.979], [0.004, 5.665, -9.98], [-2.0, 8.485, -7.992], [2.003, 8.484, -7.993], [0.002, 4.237, -8.01], [0.003, 9.897, -8.01], [-2.001, 7.075, -6.004], [2.001, 7.075, -6.004], [-4.002, 5.66, -6.004], [0.0, 5.66, -6.004], [0.0, 9.905, -4.002], [0.0, 4.245, -4.002], [-2.001, 8.49, -4.002], [-2.001, 2.83, -4.002], [-2.001, 7.075, -2.001], [2.001, 7.075, -2.001], [0.0, 0.0, -2.001], [0.0, 5.66, -2.001], [0.0, 9.905, 0.0], [0.0, 4.245, 0.0], [2.001, 2.83, 0.0], [-2.001, 2.83, 0.0], [-2.001, 7.075, 2.001], [2.001, 7.075, 2.001], [-4.002, 5.66, 2.001], [0.0, 5.66, 2.001], [0.0, 9.905, 4.002], [0.0, 4.245, 4.002], [2.001, 2.83, 4.002], [-2.001, 2.83, 4.002], [-2.001, 7.075, 6.004], [2.001, 7.075, 6.004], [-4.002, 5.66, 6.004], [0.0, 5.66, 6.004], [-0.002, 4.236, 8.013], [-0.002, 9.896, 8.013], [1.998, 8.501, 7.978], [-2.004, 8.501, 7.978], [-0.003, 11.295, 9.997], [-0.003, 5.636, 9.997], [1.999, 7.048, 9.971], [-2.004, 7.048, 9.971], [-0.006, 10.154, 12.163], [-0.006, 4.494, 12.162], [-2.009, 8.394, 12.326], [1.993, 8.394, 12.326], [-2.05, 7.423, 14.725], [1.952, 7.423, 14.725], [1.94, 4.64, 14.881], [-2.063, 4.64, 14.881], [-0.056, 6.078, 16.128], [-0.055, 3.22, 16.124], [-0.056, 0.418, 16.128], [-0.055, 8.881, 16.124], [1.95, 4.67, 17.646], [1.947, 7.504, 17.569], [-2.053, 4.67, 17.646], [-2.056, 7.504, 17.569], [-0.052, 6.09, 19.0], [-0.052, 8.921, 18.996], [-0.052, 0.43, 19.0], [-0.052, 3.261, 18.996], [-2.051, 7.504, 20.352], [1.949, 4.678, 20.427], [1.951, 7.504, 20.352], [-2.053, 4.678, 20.427]]}, "structure_relaxed_in_r2scan": {"lattice_angstrom": [[4.002, 5.66, 0.0], [-4.002, 5.66, 0.0], [1.96, 0.01, 39.866]], "species": ["Al", "Al", "Al", "Al", "Al", "Al", "Al", "Al", "Al", "Al", "Te", "Te", "Be", "Be", "Te", "Te", "Te", "Te", "Be", "Be", "Be", "Be", "Te", "Te", "Te", "Te", "Be", "Be", "Te", "Te", "Be", "Be", "Te", "Te", "Be", "Be", "Te", "Te", "Be", "Be", "Te", "Te", "Be", "Be", "Te", "Te", "Be", "Be", "Te", "Te", "Be", "Be", "Te", "Te", "Be", "Be", "Be", "Be", "Te", "Te", "Te", "Te", "Al", "Al", "Al", "Al", "Al", "Al", "Al", "Al", "Al", "Al", "Al", "Al", "Al", "Al", "Al", "Al", "Al", "Al", "Al", "Al", "Al", "Al"], "cartesian_positions_angstrom": [[1.994, 6.059, -18.21], [-2.009, 6.059, -18.21], [-2.008, 3.25, -18.206], [1.994, 3.25, -18.206], [-0.007, 1.838, -16.958], [-0.007, 7.498, -16.958], [-0.005, 4.614, -16.772], [-0.005, 10.274, -16.772], [0.004, 5.578, -14.348], [0.004, 11.238, -14.348], [-1.997, 7.315, -14.105], [2.005, 7.315, -14.105], [-1.998, 8.462, -11.967], [2.005, 8.462, -11.967], [0.004, 9.877, -11.96], [0.004, 4.216, -11.96], [-1.998, 7.059, -9.982], [2.004, 7.059, -9.982], [0.003, 11.319, -9.987], [0.003, 5.658, -9.987], [-2.0, 8.485, -8.0], [2.003, 8.485, -8.0], [0.002, 4.24, -7.994], [0.002, 9.9, -7.994], [-2.001, 7.075, -6.004], [2.001, 7.075, -6.004], [-4.002, 5.66, -6.004], [0.0, 5.66, -6.004], [0.0, 9.905, -4.002], [0.0, 4.245, -4.002], [-2.001, 8.49, -4.002], [-2.001, 2.83, -4.002], [-2.001, 7.075, -2.001], [2.001, 7.075, -2.001], [0.0, 0.0, -2.001], [0.0, 5.66, -2.001], [0.0, 9.905, 0.0], [0.0, 4.245, 0.0], [2.001, 2.83, 0.0], [-2.001, 2.83, 0.0], [-2.001, 7.075, 2.001], [2.001, 7.075, 2.001], [-4.002, 5.66, 2.001], [0.0, 5.66, 2.001], [0.0, 9.905, 4.002], [0.0, 4.245, 4.002], [2.001, 2.83, 4.002], [-2.001, 2.83, 4.002], [-2.001, 7.075, 6.004], [2.001, 7.075, 6.004], [-4.002, 5.66, 6.004], [0.0, 5.66, 6.004], [-0.002, 4.237, 7.991], [-0.002, 9.897, 7.991], [1.999, 8.496, 7.997], [-2.003, 8.496, 7.997], [-0.005, 11.299, 9.979], [-0.005, 5.639, 9.978], [1.997, 7.055, 9.973], [-2.006, 7.055, 9.973], [-0.008, 10.151, 12.119], [-0.008, 4.49, 12.119], [-2.01, 8.413, 12.366], [1.992, 8.413, 12.366], [-2.05, 7.454, 14.798], [1.952, 7.454, 14.798], [1.945, 4.676, 14.996], [-2.058, 4.676, 14.996], [-0.052, 6.089, 16.244], [-0.053, 3.236, 16.247], [-0.052, 0.429, 16.244], [-0.053, 8.896, 16.247], [1.951, 4.671, 17.662], [1.951, 7.501, 17.6], [-2.051, 4.671, 17.662], [-2.051, 7.501, 17.6], [-0.05, 6.085, 18.957], [-0.05, 8.914, 18.953], [-0.05, 0.425, 18.957], [-0.05, 3.254, 18.953], [-2.051, 7.503, 20.247], [1.952, 4.672, 20.31], [1.951, 7.503, 20.247], [-2.05, 4.672, 20.31]]}}, {"contact_face": "(110)", "contact_strains_percent": [0.2, 0.2], "area_angstrom2": 68.0, "formula": "Al51Be34Te40", "electron_barrier_eV": 1.27, "hole_barrier_eV": 1.14, "interface_energy_J_per_m2": 0.75, "rough_electron_barriers_at_the_semiconductors_upper_and_lower_faces_from_the_field_in_its_middle_eV": [1.54, 1.01], "k_mesh": [4, 4, 1], "largest_force_eV_per_angstrom": 0.079, "relaxation_settled": true, "thickest_mixed_layer_angstrom": 1.5, "contact_atoms": 51, "contact_atoms_over_3.6_angstrom_from_the_semiconductors": 37, "structure_from_the_learned_potential": {"lattice_angstrom": [[4.002, 5.66, 0.0], [-8.005, 5.66, 0.0], [-0.289, -3.458, 39.361]], "species": ["Al", "Al", "Al", "Al", "Al", "Al", "Al", "Al", "Al", "Al", "Al", "Al", "Al", "Al", "Al", "Al", "Al", "Te", "Al", "Al", "Te", "Te", "Te", "Be", "Te", "Te", "Te", "Be", "Be", "Be", "Be", "Be", "Be", "Te", "Te", "Te", "Te", "Te", "Te", "Be", "Be", "Be", "Te", "Te", "Te", "Be", "Be", "Be", "Te", "Te", "Te", "Be", "Be", "Be", "Te", "Te", "Te", "Be", "Be", "Be", "Te", "Te", "Te", "Be", "Be", "Be", "Te", "Te", "Te", "Be", "Be", "Be", "Te", "Te", "Te", "Be", "Be", "Be", "Te", "Te", "Te", "Be", "Be", "Be", "Be", "Be", "Be", "Te", "Te", "Te", "Te", "Te", "Te", "Al", "Al", "Al", "Al", "Al", "Al", "Al", "Al", "Al", "Al", "Al", "Al", "Al", "Al", "Al", "Al", "Al", "Al", "Al", "Al", "Al", "Al", "Al", "Al", "Al", "Al", "Al", "Al", "Al", "Al", "Al", "Al"], "cartesian_positions_angstrom": [[-3.008, 2.999, -17.881], [-1.67, 7.71, -17.864], [2.35, 4.89, -17.767], [-0.272, 3.923, -17.772], [-6.992, 5.804, -17.741], [-4.296, 6.726, -17.75], [1.709, 2.52, -16.499], [-2.201, 5.332, -16.48], [0.299, 6.313, -16.439], [-1.009, 1.631, -16.431], [-5.021, 4.346, -16.426], [-3.626, 9.095, -16.34], [-3.004, 3.102, -15.158], [-1.703, 7.616, -14.952], [-4.088, 11.055, -14.617], [-3.806, 5.825, -14.457], [1.517, 6.362, -14.126], [-6.093, 7.188, -13.947], [-1.994, 2.67, -12.418], [-1.983, 8.289, -12.418], [0.069, 4.403, -12.184], [-4.068, 9.922, -12.03], [-3.984, 4.43, -12.029], [1.937, 2.882, -11.934], [2.006, 7.037, -9.998], [-6.023, 7.087, -9.987], [-1.969, 7.037, -9.996], [0.005, 5.59, -10.032], [-3.982, 11.302, -9.987], [-4.016, 5.706, -9.939], [-1.996, 2.828, -7.99], [-1.994, 8.506, -7.985], [-6.008, 8.488, -7.974], [0.0, 4.231, -8.016], [-4.0, 9.892, -8.008], [-3.994, 4.24, -8.011], [-2.001, 7.075, -6.004], [-6.004, 7.075, -6.004], [-2.001, 1.415, -6.004], [-4.002, 5.66, -6.004], [-8.005, 5.66, -6.004], [0.0, 5.66, -6.004], [-4.002, 4.245, -4.002], [-4.002, 9.905, -4.002], [0.0, 4.245, -4.002], [-2.001, 8.49, -4.002], [-6.004, 8.49, -4.002], [-2.001, 2.83, -4.002], [-2.001, 7.075, -2.001], [-6.004, 7.075, -2.001], [-2.001, 1.415, -2.001], [-4.002, 5.66, -2.001], [-8.005, 5.66, -2.001], [0.0, 5.66, -2.001], [-4.002, 4.245, 0.0], [-4.002, 9.905, 0.0], [0.0, 4.245, 0.0], [-2.001, 8.49, 0.0], [-6.004, 8.49, 0.0], [-2.001, 2.83, 0.0], [-2.001, 7.075, 2.001], [-6.004, 7.075, 2.001], [-2.001, 1.415, 2.001], [-4.002, 5.66, 2.001], [-8.005, 5.66, 2.001], [0.0, 5.66, 2.001], [-4.002, 4.245, 4.002], [-4.002, 9.905, 4.002], [0.0, 4.245, 4.002], [-2.001, 8.49, 4.002], [-6.004, 8.49, 4.002], [-2.001, 2.83, 4.002], [-2.001, 7.075, 6.004], [-6.004, 7.075, 6.004], [-2.001, 1.415, 6.004], [-4.002, 5.66, 6.004], [-8.005, 5.66, 6.004], [0.0, 5.66, 6.004], [-4.008, 4.245, 7.992], [0.012, 4.232, 8.014], [-4.017, 9.898, 8.029], [-2.013, 8.531, 7.958], [-1.996, 2.852, 7.984], [-6.011, 8.425, 8.053], [-4.117, 5.77, 9.881], [-0.028, 5.655, 9.981], [-3.893, 11.355, 9.987], [-2.017, 7.057, 9.918], [2.027, 7.024, 9.977], [-6.028, 7.18, 10.137], [-4.032, 4.441, 11.937], [-0.011, 4.61, 12.209], [-3.995, 9.949, 12.177], [-1.945, 2.82, 12.225], [-1.946, 8.229, 12.358], [-1.255, 6.518, 14.242], [-3.953, 5.619, 14.479], [-5.364, 9.419, 14.558], [0.053, 2.81, 14.592], [-2.639, 10.417, 14.55], [1.41, 7.497, 14.538], [-5.929, 7.046, 15.795], [-3.303, 8.017, 15.783], [-0.644, 8.936, 15.787], [-1.961, 4.27, 15.807], [0.702, 5.2, 15.855], [3.396, 6.106, 15.889], [0.088, 2.808, 17.353], [-3.957, 5.661, 17.317], [1.392, 7.571, 17.288], [-5.259, 9.406, 17.353], [-2.596, 10.364, 17.347], [-1.303, 6.64, 17.238], [3.39, 6.128, 18.706], [-0.585, 8.958, 18.709], [0.719, 5.202, 18.666], [-5.935, 7.076, 18.748], [-3.274, 8.0, 18.728], [-1.937, 4.26, 18.656], [-5.272, 9.446, 20.134], [-1.276, 6.618, 20.096], [0.063, 2.834, 20.124], [-2.592, 10.368, 20.07], [-3.944, 5.656, 20.164], [1.409, 7.544, 20.081]]}, "structure_relaxed_in_r2scan": {"lattice_angstrom": [[4.002, 5.66, 0.0], [-8.005, 5.66, 0.0], [-0.285, -3.506, 39.3]], "species": ["Al", "Al", "Al", "Al", "Al", "Al", "Al", "Al", "Al", "Al", "Al", "Al", "Al", "Al", "Al", "Al", "Al", "Te", "Al", "Al", "Te", "Te", "Te", "Be", "Te", "Te", "Te", "Be", "Be", "Be", "Be", "Be", "Be", "Te", "Te", "Te", "Te", "Te", "Te", "Be", "Be", "Be", "Te", "Te", "Te", "Be", "Be", "Be", "Te", "Te", "Te", "Be", "Be", "Be", "Te", "Te", "Te", "Be", "Be", "Be", "Te", "Te", "Te", "Be", "Be", "Be", "Te", "Te", "Te", "Be", "Be", "Be", "Te", "Te", "Te", "Be", "Be", "Be", "Te", "Te", "Te", "Be", "Be", "Be", "Be", "Be", "Be", "Te", "Te", "Te", "Te", "Te", "Te", "Al", "Al", "Al", "Al", "Al", "Al", "Al", "Al", "Al", "Al", "Al", "Al", "Al", "Al", "Al", "Al", "Al", "Al", "Al", "Al", "Al", "Al", "Al", "Al", "Al", "Al", "Al", "Al", "Al", "Al", "Al", "Al"], "cartesian_positions_angstrom": [[-3.016, 3.034, -17.879], [-1.678, 7.733, -17.844], [2.339, 4.914, -17.792], [-0.281, 3.944, -17.789], [-7.005, 5.838, -17.758], [-4.312, 6.751, -17.742], [1.699, 2.554, -16.499], [-2.219, 5.353, -16.497], [0.304, 6.304, -16.435], [-1.008, 1.637, -16.444], [-5.014, 4.371, -16.448], [-3.652, 9.12, -16.398], [-2.992, 3.112, -15.182], [-1.731, 7.604, -14.959], [-4.066, 11.037, -14.62], [-3.817, 5.775, -14.463], [1.576, 6.379, -14.155], [-6.092, 7.176, -13.954], [-2.004, 2.67, -12.448], [-1.95, 8.302, -12.429], [0.056, 4.365, -12.165], [-4.05, 9.899, -12.021], [-3.977, 4.435, -11.991], [1.941, 2.875, -11.935], [1.992, 7.032, -10.0], [-6.022, 7.086, -9.977], [-1.959, 7.048, -9.987], [0.001, 5.576, -10.033], [-3.994, 11.303, -9.996], [-4.003, 5.718, -9.927], [-1.999, 2.818, -8.007], [-1.992, 8.502, -7.998], [-6.011, 8.487, -7.986], [-0.003, 4.229, -8.0], [-4.001, 9.895, -8.0], [-3.994, 4.244, -7.994], [-2.001, 7.075, -6.004], [-6.004, 7.075, -6.004], [-2.001, 1.415, -6.004], [-4.002, 5.66, -6.004], [-8.005, 5.66, -6.004], [0.0, 5.66, -6.004], [-4.002, 4.245, -4.002], [-4.002, 9.905, -4.002], [0.0, 4.245, -4.002], [-2.001, 8.49, -4.002], [-6.004, 8.49, -4.002], [-2.001, 2.83, -4.002], [-2.001, 7.075, -2.001], [-6.004, 7.075, -2.001], [-2.001, 1.415, -2.001], [-4.002, 5.66, -2.001], [-8.005, 5.66, -2.001], [0.0, 5.66, -2.001], [-4.002, 4.245, 0.0], [-4.002, 9.905, 0.0], [0.0, 4.245, 0.0], [-2.001, 8.49, 0.0], [-6.004, 8.49, 0.0], [-2.001, 2.83, 0.0], [-2.001, 7.075, 2.001], [-6.004, 7.075, 2.001], [-2.001, 1.415, 2.001], [-4.002, 5.66, 2.001], [-8.005, 5.66, 2.001], [0.0, 5.66, 2.001], [-4.002, 4.245, 4.002], [-4.002, 9.905, 4.002], [0.0, 4.245, 4.002], [-2.001, 8.49, 4.002], [-6.004, 8.49, 4.002], [-2.001, 2.83, 4.002], [-2.001, 7.075, 6.004], [-6.004, 7.075, 6.004], [-2.001, 1.415, 6.004], [-4.002, 5.66, 6.004], [-8.005, 5.66, 6.004], [0.0, 5.66, 6.004], [-4.006, 4.25, 7.98], [0.004, 4.239, 8.003], [-4.018, 9.907, 8.018], [-2.014, 8.533, 7.974], [-1.999, 2.851, 7.992], [-6.012, 8.445, 8.051], [-4.106, 5.777, 9.873], [-0.035, 5.659, 9.982], [-3.906, 11.368, 9.985], [-2.021, 7.08, 9.931], [2.014, 7.036, 9.97], [-6.028, 7.182, 10.101], [-4.061, 4.456, 11.93], [-0.042, 4.589, 12.194], [-3.993, 9.979, 12.19], [-1.986, 2.837, 12.226], [-1.955, 8.249, 12.396], [-1.264, 6.554, 14.309], [-3.96, 5.6, 14.529], [-5.32, 9.438, 14.605], [0.102, 2.814, 14.598], [-2.626, 10.409, 14.61], [1.437, 7.492, 14.538], [-5.917, 7.058, 15.856], [-3.29, 8.03, 15.855], [-0.632, 8.932, 15.82], [-1.942, 4.247, 15.838], [0.738, 5.21, 15.896], [3.412, 6.131, 15.911], [0.093, 2.814, 17.321], [-3.959, 5.654, 17.318], [1.398, 7.559, 17.295], [-5.265, 9.423, 17.344], [-2.604, 10.355, 17.346], [-1.281, 6.625, 17.227], [3.396, 6.125, 18.684], [-0.587, 8.946, 18.657], [0.725, 5.198, 18.663], [-5.938, 7.072, 18.723], [-3.27, 7.996, 18.702], [-1.937, 4.259, 18.621], [-5.277, 9.422, 20.083], [-1.28, 6.583, 20.06], [0.065, 2.835, 20.08], [-2.574, 10.338, 20.059], [-3.94, 5.645, 20.114], [1.416, 7.542, 20.076]]}}, {"contact_face": "(100)", "contact_strains_percent": [6.3, 0.2], "area_angstrom2": 68.0, "formula": "Al55Be33Te40", "electron_barrier_eV": 1.32, "hole_barrier_eV": 1.09, "interface_energy_J_per_m2": 0.67, "rough_electron_barriers_at_the_semiconductors_upper_and_lower_faces_from_the_field_in_its_middle_eV": [1.03, 1.61], "k_mesh": [6, 2, 1], "largest_force_eV_per_angstrom": 0.09, "relaxation_settled": true, "thickest_mixed_layer_angstrom": 1.5, "contact_atoms": 55, "contact_atoms_over_3.6_angstrom_from_the_semiconductors": 42, "structure_from_the_learned_potential": {"lattice_angstrom": [[0.0, 5.66, 0.0], [-12.007, 0.0, 0.0], [2.535, 1.116, 40.268]], "species": ["Al", "Al", "Al", "Al", "Al", "Al", "Al", "Al", "Al", "Al", "Al", "Al", "Te", "Al", "Al", "Te", "Te", "Te", "Te", "Te", "Te", "Be", "Be", "Be", "Be", "Be", "Be", "Te", "Te", "Te", "Te", "Te", "Te", "Be", "Be", "Be", "Te", "Te", "Te", "Be", "Be", "Be", "Te", "Te", "Te", "Be", "Be", "Be", "Te", "Te", "Te", "Be", "Be", "Be", "Te", "Te", "Te", "Be", "Be", "Be", "Te", "Te", "Te", "Be", "Be", "Be", "Te", "Te", "Te", "Be", "Be", "Be", "Te", "Te", "Te", "Be", "Be", "Be", "Be", "Be", "Be", "Te", "Te", "Te", "Te", "Te", "Te", "Al", "Al", "Al", "Al", "Al", "Al", "Al", "Al", "Al", "Al", "Al", "Al", "Al", "Al", "Al", "Al", "Al", "Al", "Al", "Al", "Al", "Al", "Al", "Al", "Al", "Al", "Al", "Al", "Al", "Al", "Al", "Al", "Al", "Al", "Al", "Al", "Al", "Al", "Al", "Al", "Al"], "cartesian_positions_angstrom": [[-4.356, 2.099, -16.034], [-4.377, 4.9, -16.091], [-7.643, 4.908, -16.074], [-10.56, 2.29, -15.98], [-1.5, 2.29, -16.027], [-10.582, 4.994, -15.951], [-7.672, 2.104, -16.02], [-1.459, 4.999, -15.986], [-0.027, 0.808, -14.12], [-9.18, 0.719, -14.093], [-2.848, 0.721, -14.103], [-5.997, 4.396, -13.928], [-6.002, 1.692, -13.847], [-2.019, 2.551, -12.38], [-9.964, 2.567, -12.38], [-8.126, 4.578, -12.174], [-3.871, 4.565, -12.179], [0.007, 4.338, -12.142], [-5.999, 1.515, -10.102], [-1.996, 1.385, -9.944], [-10.005, 1.388, -9.944], [0.003, 5.618, -9.988], [-7.919, 5.725, -9.969], [-4.084, 5.719, -9.974], [-6.003, 2.778, -8.034], [-9.99, 2.863, -7.971], [-2.013, 2.864, -7.971], [-7.987, 4.243, -8.022], [-4.017, 4.242, -8.023], [0.004, 4.236, -8.0], [-2.001, 1.415, -6.004], [-10.006, 1.415, -6.004], [-6.004, 1.415, -6.004], [0.0, 0.0, -6.004], [-8.005, 0.0, -6.004], [-4.002, 0.0, -6.004], [0.0, 4.245, -4.002], [-8.005, 4.245, -4.002], [-4.002, 4.245, -4.002], [-10.006, 2.83, -4.002], [-6.004, 2.83, -4.002], [-2.001, 2.83, -4.002], [-10.006, 1.415, -2.001], [-6.004, 1.415, -2.001], [-2.001, 1.415, -2.001], [-8.005, 0.0, -2.001], [-4.002, 0.0, -2.001], [0.0, 0.0, -2.001], [-8.005, 4.245, 0.0], [-4.002, 4.245, 0.0], [0.0, 4.245, 0.0], [-6.004, 2.83, 0.0], [-2.001, 2.83, 0.0], [-10.006, 2.83, 0.0], [-6.004, 1.415, 2.001], [-2.001, 1.415, 2.001], [-10.006, 1.415, 2.001], [-4.002, 0.0, 2.001], [0.0, 0.0, 2.001], [-8.005, 0.0, 2.001], [-4.002, 4.245, 4.002], [0.0, 4.245, 4.002], [-8.005, 4.245, 4.002], [-2.001, 2.83, 4.002], [-10.006, 2.83, 4.002], [-6.004, 2.83, 4.002], [-2.001, 1.415, 6.004], [-10.006, 1.415, 6.004], [-6.004, 1.415, 6.004], [0.0, 0.0, 6.004], [-8.005, 0.0, 6.004], [-4.002, 0.0, 6.004], [-12.008, 4.235, 8.013], [-8.007, 4.232, 8.004], [-4.004, 4.235, 8.012], [-10.005, 2.841, 7.97], [-6.01, 2.842, 7.969], [-2.003, 2.832, 7.997], [-12.003, 5.665, 9.97], [-4.01, 5.664, 9.968], [-8.008, 5.606, 9.997], [-9.991, 1.387, 9.962], [-6.023, 1.387, 9.958], [-2.003, 1.371, 10.019], [-11.996, 4.343, 12.035], [-4.023, 4.347, 12.034], [-8.009, 4.574, 12.182], [-6.127, 2.721, 12.3], [-9.892, 2.716, 12.311], [-2.008, 2.554, 12.488], [-0.563, 1.816, 14.702], [-0.626, 4.696, 14.724], [-3.373, 4.694, 14.73], [-3.435, 1.819, 14.712], [-6.475, 1.774, 14.674], [-9.508, 1.773, 14.685], [-10.961, 3.287, 16.425], [-5.039, 3.284, 16.438], [-5.048, 0.355, 16.445], [-7.979, 0.317, 16.387], [-10.954, 0.359, 16.435], [-7.976, 3.285, 16.402], [-1.996, 3.222, 16.671], [-1.999, 0.455, 16.692], [-0.353, 1.83, 18.423], [-9.431, 1.827, 18.333], [-6.536, 1.82, 18.376], [-3.643, 1.834, 18.43], [-0.426, 4.654, 18.484], [-9.475, 4.664, 18.395], [-6.481, 4.654, 18.454], [-3.567, 4.654, 18.491], [-10.923, 0.43, 20.358], [-7.999, 0.431, 20.331], [-5.006, 0.431, 20.438], [-2.009, 0.438, 20.358], [-10.901, 3.228, 20.347], [-8.01, 3.225, 20.329], [-5.024, 3.226, 20.439], [-2.002, 3.22, 20.356], [-9.467, 4.696, 22.276], [-6.559, 4.676, 22.276], [-3.475, 4.611, 22.329], [-0.439, 4.671, 22.208], [-9.475, 1.868, 22.368], [-6.608, 1.836, 22.332], [-3.48, 1.806, 22.406], [-0.385, 1.834, 22.282]]}, "structure_relaxed_in_r2scan": {"lattice_angstrom": [[0.0, 5.66, 0.0], [-12.007, 0.0, 0.0], [2.507, 1.081, 40.134]], "species": ["Al", "Al", "Al", "Al", "Al", "Al", "Al", "Al", "Al", "Al", "Al", "Al", "Te", "Al", "Al", "Te", "Te", "Te", "Te", "Te", "Te", "Be", "Be", "Be", "Be", "Be", "Be", "Te", "Te", "Te", "Te", "Te", "Te", "Be", "Be", "Be", "Te", "Te", "Te", "Be", "Be", "Be", "Te", "Te", "Te", "Be", "Be", "Be", "Te", "Te", "Te", "Be", "Be", "Be", "Te", "Te", "Te", "Be", "Be", "Be", "Te", "Te", "Te", "Be", "Be", "Be", "Te", "Te", "Te", "Be", "Be", "Be", "Te", "Te", "Te", "Be", "Be", "Be", "Be", "Be", "Be", "Te", "Te", "Te", "Te", "Te", "Te", "Al", "Al", "Al", "Al", "Al", "Al", "Al", "Al", "Al", "Al", "Al", "Al", "Al", "Al", "Al", "Al", "Al", "Al", "Al", "Al", "Al", "Al", "Al", "Al", "Al", "Al", "Al", "Al", "Al", "Al", "Al", "Al", "Al", "Al", "Al", "Al", "Al", "Al", "Al", "Al", "Al"], "cartesian_positions_angstrom": [[-4.296, 2.15, -16.021], [-4.333, 4.933, -16.05], [-7.605, 4.953, -16.075], [-10.585, 2.281, -15.978], [-1.483, 2.272, -16.008], [-10.584, 5.007, -15.965], [-7.67, 2.126, -16.054], [-1.468, 5.017, -15.993], [-0.024, 0.809, -14.082], [-9.178, 0.717, -14.105], [-2.85, 0.699, -14.101], [-6.008, 4.42, -13.917], [-6.009, 1.708, -13.913], [-2.036, 2.549, -12.422], [-9.991, 2.556, -12.423], [-8.14, 4.572, -12.171], [-3.89, 4.556, -12.159], [-0.01, 4.306, -12.121], [-6.008, 1.507, -10.069], [-2.003, 1.393, -9.954], [-10.011, 1.397, -9.955], [-0.003, 5.622, -9.984], [-7.937, 5.727, -9.968], [-4.08, 5.725, -9.964], [-6.006, 2.788, -8.035], [-9.997, 2.858, -7.988], [-2.013, 2.858, -7.988], [-7.992, 4.242, -8.012], [-4.019, 4.241, -8.01], [-0.002, 4.237, -7.989], [-2.001, 1.415, -6.004], [-10.006, 1.415, -6.004], [-6.004, 1.415, -6.004], [0.0, 0.0, -6.004], [-8.005, 0.0, -6.004], [-4.002, 0.0, -6.004], [0.0, 4.245, -4.002], [-8.005, 4.245, -4.002], [-4.002, 4.245, -4.002], [-10.006, 2.83, -4.002], [-6.004, 2.83, -4.002], [-2.001, 2.83, -4.002], [-10.006, 1.415, -2.001], [-6.004, 1.415, -2.001], [-2.001, 1.415, -2.001], [-8.005, 0.0, -2.001], [-4.002, 0.0, -2.001], [0.0, 0.0, -2.001], [-8.005, 4.245, 0.0], [-4.002, 4.245, 0.0], [0.0, 4.245, 0.0], [-6.004, 2.83, 0.0], [-2.001, 2.83, 0.0], [-10.006, 2.83, 0.0], [-6.004, 1.415, 2.001], [-2.001, 1.415, 2.001], [-10.006, 1.415, 2.001], [-4.002, 0.0, 2.001], [0.0, 0.0, 2.001], [-8.005, 0.0, 2.001], [-4.002, 4.245, 4.002], [0.0, 4.245, 4.002], [-8.005, 4.245, 4.002], [-2.001, 2.83, 4.002], [-10.006, 2.83, 4.002], [-6.004, 2.83, 4.002], [-2.001, 1.415, 6.004], [-10.006, 1.415, 6.004], [-6.004, 1.415, 6.004], [0.0, 0.0, 6.004], [-8.005, 0.0, 6.004], [-4.002, 0.0, 6.004], [-12.007, 4.244, 8.002], [-8.002, 4.24, 7.994], [-3.998, 4.244, 8.003], [-10.002, 2.845, 7.994], [-6.002, 2.846, 7.994], [-1.999, 2.828, 8.029], [-12.008, 5.679, 9.968], [-3.992, 5.685, 9.966], [-7.999, 5.623, 9.992], [-9.988, 1.4, 9.978], [-6.011, 1.403, 9.979], [-1.994, 1.411, 10.065], [-11.976, 4.376, 12.035], [-4.004, 4.366, 12.024], [-7.995, 4.563, 12.155], [-6.089, 2.736, 12.345], [-9.899, 2.733, 12.345], [-1.983, 2.617, 12.615], [-0.584, 1.797, 14.776], [-0.63, 4.642, 14.778], [-3.372, 4.632, 14.776], [-3.474, 1.795, 14.745], [-6.477, 1.765, 14.713], [-9.49, 1.8, 14.716], [-10.963, 3.268, 16.465], [-5.033, 3.256, 16.489], [-5.018, 0.36, 16.497], [-7.978, 0.349, 16.472], [-10.958, 0.363, 16.455], [-7.965, 3.271, 16.481], [-2.022, 3.191, 16.7], [-2.036, 0.429, 16.697], [-0.384, 1.813, 18.447], [-9.455, 1.829, 18.374], [-6.513, 1.818, 18.43], [-3.604, 1.819, 18.492], [-0.437, 4.647, 18.485], [-9.503, 4.656, 18.379], [-6.469, 4.646, 18.454], [-3.569, 4.65, 18.516], [-10.916, 0.426, 20.288], [-8.024, 0.409, 20.273], [-5.029, 0.42, 20.387], [-1.995, 0.439, 20.284], [-10.918, 3.223, 20.285], [-8.031, 3.233, 20.273], [-5.03, 3.227, 20.392], [-1.983, 3.212, 20.299], [-9.495, 4.687, 22.193], [-6.576, 4.673, 22.193], [-3.44, 4.608, 22.221], [-0.441, 4.683, 22.117], [-9.498, 1.86, 22.234], [-6.615, 1.833, 22.196], [-3.446, 1.803, 22.278], [-0.409, 1.838, 22.164]]}}, {"contact_face": "(100)", "contact_strains_percent": [0.2, -5.5], "area_angstrom2": 45.3, "formula": "Al38Be22Te27", "electron_barrier_eV": 1.06, "hole_barrier_eV": 1.35, "interface_energy_J_per_m2": 0.69, "k_mesh": [6, 4, 1], "largest_force_eV_per_angstrom": 0.077, "relaxation_settled": true, "thickest_mixed_layer_angstrom": 2.0, "contact_atoms": 38, "contact_atoms_over_3.6_angstrom_from_the_semiconductors": 29, "structure_from_the_learned_potential": {"lattice_angstrom": [[0.0, 5.66, 0.0], [-8.005, 0.0, 0.0], [-2.754, 1.027, 41.163]], "species": ["Al", "Al", "Al", "Al", "Al", "Al", "Al", "Al", "Al", "Al", "Al", "Te", "Te", "Te", "Be", "Be", "Te", "Be", "Be", "Te", "Te", "Te", "Te", "Be", "Be", "Te", "Te", "Be", "Be", "Te", "Te", "Be", "Be", "Te", "Te", "Be", "Be", "Te", "Te", "Be", "Be", "Te", "Te", "Be", "Be", "Te", "Te", "Be", "Be", "Te", "Te", "Be", "Be", "Be", "Te", "Be", "Te", "Te", "Al", "Te", "Al", "Te", "Al", "Al", "Al", "Al", "Al", "Al", "Al", "Al", "Al", "Al", "Al", "Al", "Al", "Al", "Al", "Al", "Al", "Al", "Al", "Al", "Al", "Al", "Al", "Al", "Al"], "cartesian_positions_angstrom": [[-0.638, 5.504, -16.203], [-3.31, 5.508, -16.2], [-5.977, 2.806, -16.204], [-0.627, 2.823, -16.194], [-3.316, 2.824, -16.19], [-5.977, 5.513, -16.169], [-1.974, 1.349, -14.371], [-7.302, 1.256, -14.266], [-4.652, 1.268, -14.264], [-5.997, 2.658, -12.324], [-1.997, 2.774, -12.244], [-7.965, 4.497, -12.201], [-4.03, 4.498, -12.199], [-5.998, 1.383, -9.963], [-7.99, 5.619, -10.027], [-4.007, 5.619, -10.025], [-1.996, 1.379, -9.955], [-6.001, 2.846, -7.974], [-1.998, 2.84, -7.97], [-8.003, 4.237, -8.02], [-3.998, 4.237, -8.02], [-6.004, 1.415, -6.004], [-2.001, 1.415, -6.004], [-4.002, 0.0, -6.004], [0.0, 0.0, -6.004], [-4.002, 4.245, -4.002], [0.0, 4.245, -4.002], [-2.001, 2.83, -4.002], [-6.004, 2.83, -4.002], [-2.001, 1.415, -2.001], [-6.004, 1.415, -2.001], [0.0, 0.0, -2.001], [-4.002, 0.0, -2.001], [0.0, 4.245, 0.0], [-4.002, 4.245, 0.0], [-6.004, 2.83, 0.0], [-2.001, 2.83, 0.0], [-6.004, 1.415, 2.001], [-2.001, 1.415, 2.001], [-4.002, 0.0, 2.001], [0.0, 0.0, 2.001], [-4.002, 4.245, 4.002], [0.0, 4.245, 4.002], [-2.001, 2.83, 4.002], [-6.004, 2.83, 4.002], [-2.001, 1.415, 6.004], [-6.004, 1.415, 6.004], [0.0, 0.0, 6.004], [-4.002, 0.0, 6.004], [-3.999, 4.237, 8.004], [-0.007, 4.238, 8.01], [-6.008, 2.847, 7.962], [-2.002, 2.836, 7.998], [-3.984, 5.621, 10.004], [-6.01, 1.367, 9.927], [-0.027, 5.612, 10.019], [-2.003, 1.396, 10.022], [-3.966, 4.503, 12.155], [-6.017, 2.92, 12.071], [-0.053, 4.512, 12.191], [-2.012, 2.757, 12.384], [-5.89, 1.323, 14.12], [-2.04, 2.322, 14.98], [-6.095, 5.354, 16.48], [-6.071, 2.71, 16.36], [-0.577, 3.856, 16.67], [-3.519, 3.856, 16.664], [-3.541, 0.952, 16.7], [-0.589, 0.958, 16.727], [-2.056, 2.381, 18.702], [-7.384, 2.344, 18.772], [-4.733, 2.351, 18.753], [-2.069, 5.202, 18.708], [-7.401, 5.162, 18.873], [-4.747, 5.172, 18.854], [-0.736, 0.949, 20.835], [-6.06, 0.962, 20.861], [-3.388, 0.955, 20.82], [-0.738, 3.734, 20.831], [-6.066, 3.741, 20.877], [-3.393, 3.744, 20.827], [-7.404, 5.178, 22.856], [-4.724, 5.178, 22.867], [-2.059, 5.177, 22.843], [-7.404, 2.342, 22.971], [-4.724, 2.35, 22.96], [-2.061, 2.341, 22.967]]}, "structure_relaxed_in_r2scan": {"lattice_angstrom": [[0.0, 5.66, 0.0], [-8.005, 0.0, 0.0], [-2.745, 1.046, 41.22]], "species": ["Al", "Al", "Al", "Al", "Al", "Al", "Al", "Al", "Al", "Al", "Al", "Te", "Te", "Te", "Be", "Be", "Te", "Be", "Be", "Te", "Te", "Te", "Te", "Be", "Be", "Te", "Te", "Be", "Be", "Te", "Te", "Be", "Be", "Te", "Te", "Be", "Be", "Te", "Te", "Be", "Be", "Te", "Te", "Be", "Be", "Te", "Te", "Be", "Be", "Te", "Te", "Be", "Be", "Be", "Te", "Be", "Te", "Te", "Al", "Te", "Al", "Te", "Al", "Al", "Al", "Al", "Al", "Al", "Al", "Al", "Al", "Al", "Al", "Al", "Al", "Al", "Al", "Al", "Al", "Al", "Al", "Al", "Al", "Al", "Al", "Al", "Al"], "cartesian_positions_angstrom": [[-0.627, 5.483, -16.252], [-3.294, 5.477, -16.182], [-5.969, 2.79, -16.199], [-0.638, 2.783, -16.252], [-3.314, 2.81, -16.204], [-5.964, 5.507, -16.135], [-1.969, 1.33, -14.375], [-7.306, 1.24, -14.256], [-4.622, 1.24, -14.246], [-5.997, 2.669, -12.364], [-2.009, 2.805, -12.298], [-7.969, 4.511, -12.177], [-4.041, 4.517, -12.154], [-6.005, 1.41, -9.959], [-7.996, 5.642, -10.016], [-4.013, 5.644, -10.003], [-2.002, 1.404, -9.971], [-6.005, 2.849, -7.989], [-2.0, 2.84, -7.993], [-8.007, 4.246, -8.005], [-4.0, 4.244, -7.999], [-6.004, 1.415, -6.004], [-2.001, 1.415, -6.004], [-4.002, 0.0, -6.004], [0.0, 0.0, -6.004], [-4.002, 4.245, -4.002], [0.0, 4.245, -4.002], [-2.001, 2.83, -4.002], [-6.004, 2.83, -4.002], [-2.001, 1.415, -2.001], [-6.004, 1.415, -2.001], [0.0, 0.0, -2.001], [-4.002, 0.0, -2.001], [0.0, 4.245, 0.0], [-4.002, 4.245, 0.0], [-6.004, 2.83, 0.0], [-2.001, 2.83, 0.0], [-6.004, 1.415, 2.001], [-2.001, 1.415, 2.001], [-4.002, 0.0, 2.001], [0.0, 0.0, 2.001], [-4.002, 4.245, 4.002], [0.0, 4.245, 4.002], [-2.001, 2.83, 4.002], [-6.004, 2.83, 4.002], [-2.001, 1.415, 6.004], [-6.004, 1.415, 6.004], [0.0, 0.0, 6.004], [-4.002, 0.0, 6.004], [-4.002, 4.248, 7.997], [-0.004, 4.248, 8.001], [-6.006, 2.85, 7.976], [-2.002, 2.845, 8.003], [-3.981, 5.644, 10.001], [-6.011, 1.394, 9.931], [-0.026, 5.637, 10.011], [-2.0, 1.417, 9.999], [-3.956, 4.518, 12.13], [-6.03, 2.959, 12.091], [-0.064, 4.55, 12.17], [-2.002, 2.75, 12.392], [-5.838, 1.377, 14.119], [-2.06, 2.266, 14.959], [-6.08, 5.35, 16.483], [-6.085, 2.672, 16.408], [-0.583, 3.814, 16.674], [-3.514, 3.798, 16.668], [-3.558, 0.932, 16.705], [-0.593, 0.932, 16.736], [-2.069, 2.306, 18.735], [-7.394, 2.369, 18.81], [-4.738, 2.374, 18.787], [-2.067, 5.146, 18.689], [-7.38, 5.19, 18.871], [-4.751, 5.198, 18.868], [-0.732, 0.931, 20.862], [-6.058, 0.958, 20.854], [-3.386, 0.942, 20.828], [-0.727, 3.751, 20.857], [-6.059, 3.749, 20.886], [-3.387, 3.772, 20.844], [-7.406, 5.172, 22.892], [-4.72, 5.167, 22.91], [-2.059, 5.179, 22.849], [-7.392, 2.326, 22.954], [-4.713, 2.348, 22.931], [-2.053, 2.327, 22.934]]}}], "notes_on_the_results": {"notes": ["in cells 1, 2, 3 and 4 the two interfaces together are rich in the semiconductor's anions, as the search could choose among a face's endings and add atoms; a real contact with fewer to draw on could have another barrier", "the chemical potentials given are in the middle of the range that the two crystals allow; the search could add or remove atoms at those, as if from a reservoir, and the interface energy includes what that gained; had the two crystals been their only source, with pure elements left over, the same cells would give about 1.1 J/m², or less if those elements reacted in turn", "in 2 of its 4 cells the two crystals have mixed, so the interface isn't abrupt: the barrier there is that of the mixed layer found, and not of the contact's own crystal and face, and the interface energy includes the heat of that reaction, as far as this thin cell and short search let it go"]}, "run_times": ["structure search with the learned potential PET-MAD, 4 runs (84 to 128 atoms): 343 to 739 s each on 16 vCPUs (AMD EPYC).", "r²SCAN relaxation in our DFT code, 4 runs (84 to 128 atoms): 36 to 108 s each on 16 vCPUs (AMD EPYC, Intel Xeon).", "r²SCAN single point in our DFT code (84 atoms): 154 s on 16 vCPUs (AMD EPYC).", "r²SCAN single point in our DFT code, 3 runs (87 to 128 atoms): 88 to 111 s each on 16 vCPUs (AMD EPYC)."]}